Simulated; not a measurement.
{"formula": "Na2HPO4", "space_group": "P2_1/c", "property": "phonon spectrum", "method": {"name": "harmonic phonons by finite displacements in r²SCAN", "program": "The DFT code for the forces and phonopy 4.13 for the interpolation, with our own scripts for the force constants and sums", "known_error": "In our tests of r²SCAN on insulators without moments, the highest optical frequency at Γ, without any longitudinal shift, was typically 1.3% from the measured one (91 crystals) and the entropy at 298 K 1.2% (62), with nine in ten within about 6 and 4%, but one soft polar mode was 30% too low."}, "notes": ["The force constants are from frozen waves at 8 distinct wavevectors, on a superlattice that is at least 10 Å across.", "The LO–TO splitting is from Born charges and ε∞ found by perturbation theory with r²SCAN.", "The optical frequencies at Γ are without the shift of the longitudinal modes.", "The sums over the modes are given whether or not the crystal survives to each temperature, and leave out anharmonicity and thermal expansion.", "An instability between the calculated wavevectors could be missed, as could a weak one to a uniform strain.", "The Debye temperature is that of a Debye spectrum with the same mean frequency, and can lie far from the usual one, which rests on the sound waves.", "The dispersion's lines are in the reciprocal axes of the conventional cell, and run from Γ up to the wave that doubles the primitive cell. A point with * is interpolated, which is least sure for the lowest branches, and can make a real mode imaginary. At ζ = 0 the longitudinal modes have their shift for that direction. Only the lowest and the highest modes are listed, and … stands for the rest.", "Wavevectors q are in the reciprocal axes of the conventional cell.", "The remaining notes are on the crystal's structure and ground state.", "The gap in r²SCAN is typically 20 to 30% too narrow, by our tests."], "values": {"has_imaginary_modes": false, "highest_frequency_cm-1": 2772, "optical_frequencies_at_gamma_cm-1": [61, 72, 82, 93, 100, 102, 107, 122, 124, 128, 134, 134, 141, 142, 143, 152, 157, 160, 162, 163, 170, 176, 179, 181, 194, 196, 197, 202, 207, 220, 228, 231, 234, 234, 247, 248, 250, 250, 254, 255, 260, 262, 264, 269, 274, 393, 397, 403, 406, 406, 415, 454, 462, 512, 513, 534, 535, 539, 545, 551, 557, 561, 568, 584, 584, 837, 839, 842, 843, 951, 951, 975, 976, 991, 996, 1001, 1002, 1063, 1065, 1069, 1077, 1133, 1142, 1156, 1188, 1379, 1381, 1416, 1419, 2579, 2590, 2665, 2707], "highest_longitudinal_frequency_at_gamma_cm-1": 2772, "frequencies_at_zone_boundary_cm-1": {"q = (1/2, 0, 0)": [48, 57, 57, 64, 84, 86, 90, 93, 98, 102, 108, 109, 116, 119, 120, 124, 129, 134, 150, 155, 155, 157, 165, 170, 176, 178, 179, 180, 190, 191, 197, 214, 220, 223, 235, 235, 242, 248, 249, 252, 258, 262, 264, 272, 279, 280, 284, 287, 389, 396, 398, 400, 402, 415, 460, 475, 528, 528, 532, 540, 541, 550, 550, 554, 554, 559, 584, 590, 839, 843, 844, 845, 950, 951, 976, 977, 988, 991, 993, 995, 1075, 1078, 1102, 1112, 1135, 1144, 1155, 1205, 1380, 1381, 1414, 1419, 2581, 2589, 2664, 2741], "q = (0, 0, 1/2)": [50, 50, 54, 54, 81, 81, 94, 94, 102, 102, 111, 111, 128, 128, 136, 136, 152, 152, 155, 155, 160, 160, 165, 165, 177, 177, 187, 187, 194, 194, 212, 212, 229, 229, 230, 230, 246, 246, 253, 253, 257, 257, 261, 261, 268, 268, 285, 285, 395, 395, 405, 405, 410, 410, 460, 460, 512, 512, 535, 535, 545, 545, 555, 555, 565, 565, 584, 584, 838, 838, 844, 844, 951, 951, 976, 976, 994, 994, 1001, 1001, 1065, 1065, 1073, 1073, 1146, 1146, 1191, 1191, 1380, 1380, 1419, 1419, 2584, 2584, 2712, 2712], "q = (1/2, 1/2, 0)": [55, 55, 68, 68, 75, 75, 90, 90, 112, 112, 118, 118, 141, 141, 144, 144, 148, 148, 165, 165, 171, 171, 171, 171, 179, 179, 187, 187, 193, 193, 207, 207, 210, 210, 214, 214, 230, 230, 245, 245, 247, 247, 264, 264, 275, 275, 289, 289, 399, 399, 402, 402, 423, 423, 432, 432, 522, 522, 523, 523, 556, 556, 562, 562, 568, 568, 576, 576, 841, 841, 848, 848, 969, 969, 975, 975, 985, 985, 986, 986, 1077, 1077, 1101, 1101, 1142, 1142, 1169, 1169, 1398, 1398, 1403, 1403, 2625, 2625, 2656, 2656], "q = (1/2, 0, 1/2)": [62, 62, 78, 78, 87, 87, 93, 93, 98, 98, 106, 106, 107, 107, 125, 125, 128, 128, 154, 154, 159, 159, 163, 163, 175, 175, 180, 180, 191, 191, 209, 209, 222, 222, 235, 235, 240, 240, 253, 253, 259, 259, 269, 269, 279, 279, 286, 286, 394, 394, 398, 398, 407, 407, 468, 468, 528, 528, 538, 538, 545, 545, 550, 550, 557, 557, 587, 587, 841, 841, 844, 844, 950, 950, 976, 976, 990, 990, 994, 994, 1082, 1082, 1100, 1100, 1139, 1139, 1183, 1183, 1380, 1380, 1417, 1417, 2585, 2585, 2702, 2702], "q = (1/2, 1/2, 1/2)": [66, 66, 74, 74, 93, 93, 94, 94, 109, 109, 114, 114, 141, 141, 141, 141, 145, 145, 160, 160, 169, 169, 170, 170, 179, 179, 179, 179, 192, 192, 209, 209, 209, 209, 217, 217, 232, 232, 242, 242, 249, 249, 263, 263, 277, 277, 293, 293, 400, 400, 400, 400, 424, 424, 430, 430, 522, 522, 523, 523, 558, 558, 560, 560, 569, 569, 576, 576, 841, 841, 848, 848, 972, 972, 972, 972, 985, 985, 985, 985, 1086, 1086, 1093, 1093, 1156, 1156, 1156, 1156, 1399, 1399, 1402, 1402, 2640, 2640, 2641, 2641], "q = (0, 1/2, 0)": [73, 73, 77, 77, 84, 84, 101, 101, 107, 107, 125, 125, 135, 135, 140, 140, 144, 144, 157, 157, 171, 171, 177, 177, 187, 187, 192, 192, 198, 198, 204, 204, 214, 214, 218, 218, 230, 230, 239, 239, 248, 248, 256, 256, 272, 272, 282, 282, 401, 401, 403, 403, 423, 423, 436, 436, 537, 537, 543, 543, 544, 544, 559, 559, 568, 568, 572, 572, 845, 845, 855, 855, 976, 976, 985, 985, 989, 989, 1005, 1005, 1065, 1065, 1082, 1082, 1138, 1138, 1169, 1169, 1401, 1401, 1403, 1403, 2645, 2645, 2651, 2651], "q = (0, 1/2, 1/2)": [74, 74, 76, 76, 92, 92, 96, 96, 103, 103, 110, 110, 136, 136, 137, 137, 155, 155, 164, 164, 181, 181, 182, 182, 188, 188, 192, 192, 196, 196, 197, 197, 211, 211, 216, 216, 236, 236, 238, 238, 249, 249, 250, 250, 268, 268, 285, 285, 402, 402, 403, 403, 424, 424, 436, 436, 540, 540, 543, 543, 548, 548, 549, 549, 570, 570, 573, 573, 848, 848, 850, 850, 980, 980, 983, 983, 992, 992, 992, 992, 1068, 1068, 1072, 1072, 1159, 1159, 1160, 1160, 1400, 1400, 1403, 1403, 2648, 2648, 2649, 2649]}, "dispersion_cm-1": {"(ζ, 0, 0)": {"ζ = 0": [0, 0, 0, 61, 73, 82, 94, 100, 102, 107, 122, 127, 134, 134, 140, 141, 143, "…", 1419, 2579, 2590, 2707, 2764], "ζ = 1/4*": [50, 52, 76, 76, 82, 84, 91, 92, 98, 104, 106, 108, 110, 124, 130, "…", 1418, 2584, 2585, 2681, 2752], "ζ = 1/2": [48, 57, 57, 64, 84, 86, 90, 93, 98, 102, 108, 109, 116, 119, 120, "…", 1419, 2581, 2589, 2664, 2741]}, "(0, ζ, 0)": {"ζ = 0": [0, 0, 0, 61, 73, 84, 93, 100, 102, 107, 122, 124, 128, 134, 137, 142, 143, "…", 1419, 2590, 2627, 2665, 2707], "ζ = 1/4*": [38, 45, 66, 67, 74, 93, 99, 102, 106, 107, 123, 129, 132, 135, 138, "…", 1414, 2609, 2632, 2659, 2690], "ζ = 1/2": [73, 73, 77, 77, 84, 84, 101, 101, 107, 107, 125, 125, 135, 135, 140, 140, 144, 144, 157, 157, 171, 171, 177, 177, 187, 187, 192, 192, 198, 198, "…", 1169, 1169, 1401, 1401, 1403, 1403, 2645, 2645, 2651, 2651]}, "(0, 0, ζ)": {"ζ = 0": [0, 0, 0, 61, 73, 82, 94, 100, 102, 107, 122, 127, 131, 134, 134, 141, 143, "…", 1419, 2579, 2590, 2707, 2717], "ζ = 1/4*": [27, 29, 49, 61, 69, 81, 93, 98, 102, 104, 115, 120, 131, 134, 136, "…", 1419, 2580, 2588, 2709, 2716], "ζ = 1/2": [50, 50, 54, 54, 81, 81, 95, 95, 102, 102, 111, 111, 128, 128, 136, 136, 152, 152, 155, 155, 160, 160, 165, 165, 177, 177, 187, 187, 194, 194, "…", 1191, 1191, 1380, 1380, 1419, 1419, 2584, 2584, 2712, 2712]}}, "density_of_states": {"bin_width_cm-1": 200, "percent_of_modes": [31, 21, 19, 0, 12, 9, 2, 2, 0, 0, 0, 0, 1, 3]}, "mean_frequency_cm-1": 570, "mean_frequency_by_element_cm-1": {"Na": 187, "H": 1597, "P": 631, "O": 489}, "debye_temperature_of_the_mean_frequency_K": 1093, "widest_gap_cm-1": 1157, "branch_groups": [{"branches": 48, "range_cm-1": [0, 306], "kinetic_energy_percent": {"Na": 49, "O": 41}}, {"branches": 8, "range_cm-1": [389, 475], "kinetic_energy_percent": {"O": 94}}, {"branches": 12, "range_cm-1": [512, 590], "kinetic_energy_percent": {"O": 77, "P": 21}}, {"branches": 4, "range_cm-1": [837, 866], "kinetic_energy_percent": {"O": 72, "P": 26}}, {"branches": 8, "range_cm-1": [949, 1006], "kinetic_energy_percent": {"H": 46, "O": 44}}, {"branches": 8, "range_cm-1": [1062, 1207], "kinetic_energy_percent": {"O": 56, "P": 41}}, {"branches": 4, "range_cm-1": [1379, 1422], "kinetic_energy_percent": {"H": 93}}, {"branches": 4, "range_cm-1": [2579, 2772], "kinetic_energy_percent": {"H": 92}}], "zero_point_energy_meV_per_atom": 106.0, "vibrational_free_energy_meV_per_atom": {"50 K": 106, "100 K": 104, "200 K": 95, "298 K": 79, "600 K": 1, "1000 K": -153}, "vibrational_entropy_J_per_K_mol_atoms": {"50 K": 1.4, "100 K": 5.1, "200 K": 12.4, "298 K": 18.2, "600 K": 31.1, "1000 K": 42.2}, "isochoric_heat_capacity_J_per_K_mol_atoms": {"50 K": 3.1, "100 K": 7.8, "200 K": 13.0, "298 K": 16.0, "600 K": 20.7, "1000 K": 22.8}, "isochoric_specific_heat_at_298_K_J_per_g_K": 0.902, "mean_on_site_force_constant_N_per_m": {"Na": 55, "H": 184, "P": 1038, "O": 357}, "rms_displacement_along_one_axis_at_298_K_Å": {"Na": 0.131, "H": 0.152, "P": 0.089, "O": 0.119}, "rms_displacement_along_one_axis_at_0_K_Å": {"Na": 0.069, "H": 0.121, "P": 0.045, "O": 0.065}, "rms_displacement_by_axis_at_298_K_Å": {"Na": {"a": 0.13, "b": 0.12, "c": 0.134}, "H": {"a": 0.156, "b": 0.15, "c": 0.158}, "P": {"a": 0.093, "b": 0.088, "c": 0.091}, "O": {"a": 0.125, "b": 0.114, "c": 0.123}}}, "measured": ["Measured on Na2HPO4 (P21/m): heat capacity 32.34 cal/(mol K), or 16.91 J/(K·mol of atoms) (298.15 K, adiabatic calorimetry).", "Measured on Na2HPO4 (P21/m): heat capacity 32.34 cal/(mol K) (298.15 K, adiabatic calorimetry).", "Measured on Na2HPO4 (P21/m): standard entropy 35.97 cal/(mol K) (298.15 K, adiabatic calorimetry).", "Measured on Na2HPO4 (P21/m): standard entropy 35.97 cal/(mol K), or 18.81 J/(K·mol of atoms) (298.15 K, adiabatic calorimetry)."], "structure": {"cell": {"a": 5.41, "b": 6.823, "c": 10.893, "beta": 116.13}, "sites": [["Na", "2a", 0, 0, 0], ["Na", "2c", 0, 0, 0.5], ["Na", "4e", 0.392, 0.2329, 0.3909], ["H", "4e", 0.044, 0.5053, 0.2643], ["P", "4e", 0.3377, 0.7485, 0.8091], ["O", "4e", 0.2114, 0.5772, 0.8547], ["O", "4e", 0.2174, 0.5537, 0.346], ["O", "4e", 0.2369, 0.7496, 0.655], ["O", "4e", 0.3534, 0.2432, 0.1055]], "relaxed_in": "r²SCAN", "starting_structure": "a calculated one from the Materials Project"}, "ground_state": {"method": "r²SCAN", "program": "dft", "energy_above_hull_meV_per_atom": 0, "magnetic_order": "none"}, "notes_on_the_results": {"notes": ["The zone's boundary is listed only where a wave doubles the cell. The softest mode there has 53% of its kinetic energy on O and 38% on Na. Na moves furthest."]}, "run_times": {"this_property": ["r²SCAN single point (32 atoms, 32 k-points): 18 s on 4 vCPUs (AMD EPYC).", "r²SCAN single point, 228 runs: from 8 s (32 atoms, 32 k-points) to 22 s (64 atoms, 16 k-points) on 16 vCPUs (AMD EPYC), summing to 54 min.", "r²SCAN DFPT permittivity and Born charges with their ground state (32 atoms, 30 k-points, further k-points of its own for the field's response): 21 s on 16 vCPUs (AMD EPYC).", "phonopy, phonon spectrum and thermal properties from given force constants (32 atoms): 10 s on 4 vCPUs (AMD EPYC).", "phonopy, phonon density of states from given force constants (32 atoms): 4 s on 4 vCPUs (AMD EPYC).", "phonopy, phonon dispersion from given force constants (32 atoms): 2 s on 4 vCPUs (AMD EPYC).", "Together these used 15 vCPU-hours."]}}